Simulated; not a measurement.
{"formula": "La4TaN5", "space_group": "I4", "property": "optical response and colour of a metal", "method": {"name": "r²SCAN", "program": "dft", "known_error": "In our tests on 21 metals, its reflectance near 633 nm missed the measured one by 4 percentage points in the median, but by 19 to 28 in copper, TiN and AuAl₂, and in an earlier test by 38 in VN."}, "notes": ["The spectrum is that of independent particles, without local fields or spin–orbit coupling. The free electrons' damping isn't calculated, but taken as 0.1 eV. The transitions between bands are smeared by 0.1 eV, and their lifetimes, which would smooth peaks and dips, are left out.", "A reflectance is a flat surface's at normal incidence, and the colour is that of its mirror reflection in daylight. They and ε are means over polarisations. The film is free-standing and has that mean ε, and the sunlight is AM1.5G. The sphere is far smaller than the wavelength, and a value for a range is a mean over photon energy. The dip is the lowest clear local minimum from 390 to 750 nm, and its place is only rough.", "r²SCAN misplaces the f levels of La, so the transitions from or to them are unreliable.", "The lowest plasmon is taken as the first energy at which ε₁ rises through zero with an ε₂ under 2, or under 5 if that zero is sharp. The strongest peak of energy loss can lie far higher."], "structure": {"cell": {"a": 7.954, "c": 5.322}, "sites": [["La", "8c", 0.1083, 0.3046, 0], ["Ta", "2a", 0, 0, 0.4426], ["N", "2a", 0, 0, 0.0848], ["N", "8c", 0.0872, 0.2548, 0.4964]], "relaxed_in": "r²SCAN", "starting_structure": "a calculated one from the Alexandria database"}, "values": {"unscreened_plasma_energy_of_free_electrons_eV": 3.32, "least_unscreened_plasma_energy_over_polarisations_eV": 2.98, "polarisation_of_plasmon_and_onset": "along c", "lowest_plasmon_eV": 1.58, "interband_onset_eV": null, "width_of_clear_window_above_plasmon_eV": 0.0, "reflectance_percent": {"450 nm": 22, "550 nm": 17, "633 nm": 14, "650 nm": 14}, "permittivity_at_633_nm": {"ε1": 3.0, "ε2": 2.3}, "dip_in_reflectance": {"wavelength_nm": 640, "reflectance_percent": 13}, "interband_ε2": {"0.5 eV": 32, "0.75 eV": 8.8, "1 eV": 7.0, "1.25 eV": 5.2, "1.5 eV": 3.9, "2 eV": 2.1, "3 eV": 3.2, "5 eV": 8.6}, "colour_CIELAB": {"L*": 48, "a*": -1, "b*": -10, "C*": 10}, "sunlight_absorbed_by_an_opaque_piece_percent": 66, "daylight_through_a_10_nm_film_percent": 76, "width_of_hyperbolic_range_eV": 0.0, "absorption_of_a_small_sphere_in_water_um2_per_um3": {"400 to 700 nm": 8.1, "700 to 1350 nm": 19}, "mean_interband_ε2_from_800_to_2500_nm": 9.1}, "ground_state": {"method": "r²SCAN", "program": "dft", "energy_above_hull_meV_per_atom": 29, "magnetic_order": "none"}, "notes_on_the_results": {"notes": ["The free electrons' plasma energy is 3.32 eV (3.0 across c and 3.9 along c). The plasmon is given for light polarised along c, where the crystal conducts best. With the transitions between bands, the lowest plasmon lies at 1.58 eV, where that polarisation's ε₁ rises through zero and ε₂, with the free electrons' part, is 2.0. By axis, the lowest plasmons are: none under 8 eV (a zero at 1.48 eV is too damped) across c and 1.58 eV along c.", "Up to 8 eV, the mean ε₂ of the transitions between bands has local peaks of 35 at 0.4 eV and 8.7 at 5.0 eV. For light polarised along c, the ε₂ of the transitions between bands is already over 1 at 0.3 eV, the lowest energy that is looked at, so no onset is given. It is over 1 at the plasmon, so no clear window, in which it would stay under 1, opens there.", "At 633 nm, depending on the polarisation, it reflects 15% across c and 11% along c, a contrast of 4 points.", "Between 0.5 and 5 eV, a small sphere of it in water absorbs with its most prominent peak at 1.33 eV, where its cross-section for each volume is 27 μm² per μm³ and ε is −2.7 + 3.0i for the polarisation that absorbs most. The sphere's plasmon needs ε₁ near −3.5 and a small ε₂.", "From 1.48 eV to 1.57 eV, ε₁ is negative for one polarisation and positive for another. But to count as hyperbolic it has to be larger in size than ε₂ in both, and no such range is 0.05 eV wide. Within that stretch it comes nearest at 1.55 eV, where ε is 0.73 + 4.9i across c and −0.28 + 2.1i along c."]}, "run_times": {"this_property": ["r²SCAN single point with independent-particle optics (10 atoms, 360 k-points, 104 empty bands): 1.9 min on one H100 GPU."]}}